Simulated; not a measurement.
{"formula": "Ba4IrCuZn2", "space_group": "P-6m2", "property": "Mössbauer parameters", "of": {"nucleus": "193Ir"}, "method": {"name": "r²SCAN+rVV10", "program": "our DFT code", "known_error": "In our tests its isomer shifts missed 7 measured ones by 0.12 mm/s on average, of a range of 2.5, but none was in an alloy."}, "notes": ["The parameters are for atoms at rest. They are calculated with harder PAW data than usual. Velocities are for the γ ray of 73 keV. The splitting has the sign of eQVzz, for the ground level's tabulated quadrupole moment Q of +751 mb (Stone, IAEA, INDC(NDS)-0833, 2021).", "The isomer shift is against Ir metal, from the density at the nucleus by a straight line that is fitted to the measured shifts of 7 sites. So few sites make the known error itself unsure, and five of them are complex ions, which we calculated in salts of our own choice. We have compared this nucleus's splitting with measurement in only one oxide, where they agreed.", "Spin–orbit coupling is left out, which can move the gradients at and beside Ir. In our tests it moved some heavy elements' by next to nothing, and Bi's in Bi₂Se₃ by over half.", "In our repeats, our DFT code's and VASP's largest splittings of this nucleus differed by over a quarter in 8 of 34 crystals."], "values": {"sites": {"Ir": {"isomer_shift_mm_per_s": 1.44}}}, "structure": {"cell": {"a": 4.454, "c": 16.927}, "sites": [["Ba", "2g", 0, 0, 0.3746], ["Ba", "2h", "1/3", "2/3", 0.1219], ["Ir", "1e", "2/3", "1/3", 0], ["Cu", "1f", "2/3", "1/3", 0.5], ["Zn", "1a", 0, 0, 0], ["Zn", "1d", "1/3", "2/3", 0.5]], "relaxed_in": "r²SCAN+rVV10", "starting_structure": "a calculated one from the Open Quantum Materials Database"}, "ground_state": {"method": "r²SCAN+rVV10", "program": "our DFT code", "energy_above_hull_meV_per_atom": 19, "magnetic_order": "none"}, "notes_on_the_results": {"notes": ["By Löwdin's projections, Ir's d orbitals hold 8.44 electrons, and dxy + dx²−y² − (dxz + dyz)/2 − dz² is −0.04, with z along the axis of Vzz. These counts move charge from anions to cations, so they compare only between sites with like neighbours, and to about 0.03 electron. A positive imbalance makes Vzz more positive, but uneven p orbitals, which aren't counted, often outweigh it."]}, "run_times": {"this_property": ["Our DFT code, r²SCAN+rVV10 single point with electric field gradients, 2 runs (8 atoms, 800 eV cutoff): 67 s (784 k-points) and 94 s (1,620 k-points) on 16 vCPUs (AMD EPYC).", "Our DFT code, r²SCAN+rVV10 single point (8 atoms, 363 k-points): 50 s on 4 vCPUs (AMD EPYC).", "Together these used 46 vCPU-minutes."]}}